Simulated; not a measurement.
{"formula": "MgZrGaAl", "space_group": "Pmmm", "property": "electric field gradients and quadrupole couplings", "method": {"name": "r²SCAN", "program": "dft", "known_error": "In our tests on 74 crystals, 83 quadrupole couplings of various elements lay typically 10% from the measured ones, and within 25% four times in five, though small ones can be far off."}, "notes": ["The gradients are for atoms at rest. Vzz is the tensor's principal value of largest size. A coupling is the size of eQVzz/h, for the isotope's tabulated quadrupole moment Q (Stone, IAEA, INDC(NDS)-0833, 2021)."], "caution": "Some of these results are doubtful; see the notes after them.", "structure": {"cell": {"a": 4.065, "b": 4.202, "c": 4.216}, "sites": [["Mg", "1a", 0, 0, 0], ["Zr", "1g", 0, 0.5, 0.5], ["Ga", "1f", 0.5, 0.5, 0], ["Al", "1d", 0.5, 0, 0.5]], "relaxed_in": "r²SCAN", "starting_structure": "a calculated one from the Alexandria database"}, "values": {"sites": {"Mg": {"Vzz_1e21_V_per_m2": 1.45, "asymmetry": 0.48, "isotope": "25Mg", "quadrupole_coupling_size_MHz": 6.97, "highest_NQR_line_MHz": 2.01}, "Zr": {"Vzz_1e21_V_per_m2": 0.92, "asymmetry": 0.48, "isotope": "91Zr", "quadrupole_coupling_size_MHz": 3.93, "highest_NQR_line_MHz": 1.13}, "Ga": {"Vzz_1e21_V_per_m2": 7.52, "asymmetry": 0.71, "isotope": "69Ga", "quadrupole_coupling_size_MHz": 31.1, "highest_NQR_line_MHz": 16.8}, "Al": {"Vzz_1e21_V_per_m2": 2.74, "asymmetry": 0.9, "Vzz_axis": "along c", "isotope": "27Al", "quadrupole_coupling_size_MHz": 9.7, "highest_NQR_line_MHz": 2.61}}}, "ground_state": {"method": "r²SCAN", "program": "dft", "energy_above_hull_meV_per_atom": 41, "magnetic_order": "none"}, "notes_on_the_results": {"notes": ["By Löwdin's projections, Al's p orbital along the axis of Vzz holds 0.72 electrons, and the two across it 0.87 each on average. These counts move charge from anions to cations, so they compare only between sites with like neighbours, and to about 0.03 electron. In our tests an imbalance of under 0.2 electron followed the gradient poorly.", "At Mg, Zr and Ga, a coarser mesh of k-points may change the gradient by up to a quarter, or by 0.04 × 10²¹ V/m² where it is small.", "Where the asymmetry is near 1, Vzz's sign and axis say little."]}, "run_times": {"this_property": ["r²SCAN single point with electric field gradients, 2 runs (4 atoms): 13 s (5,460 k-points) and 22 s (13,680 k-points) on 16 vCPUs.", "r²SCAN single point (4 atoms, 2,904 k-points): 23 s on 4 vCPUs (AMD EPYC).", "Together these used 11 vCPU-minutes."]}}